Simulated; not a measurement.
{"fragment": "CH3CHC(CH)CHCHCH", "formula": "C7H8", "face": "CoSi₂(111)", "about": "Part of a network of reactions for the thermal atomic layer deposition of CoSi2 on itself. The slab was cut from the crystal at rev-vdW-DF2's lattice (a = 5.349 Å), and is 10.7 Å thick, with its lowest 50% of atoms held and Si outermost. In rev-vdW-DF2 it had the lowest surface energy of 18 endings of 9 low-index faces that aren't polar, each in its smallest cell, at chemical potentials midway between those of the film's equilibria with its two neighbouring solids. In rev-vdW-DF2's tests of this slab with Cl, CO and an adatom, a finer k-mesh than the energies' moved an energy of adsorption by up to 0.02 eV (1.6%), a wider cell (where the site was the same) by 0.01 eV (1.2%), and more held layers by 0.09 eV (7.5%), where the percentages are of those energies' mean size.", "method": "Plane-wave PAW DFT. rev-vdW-DF2 made the structures and vibrations, from starts that learned potentials proposed, and r²SCAN+rVV10, optB88-vdW and RPBE are single points on those structures. optB88-vdW is close kin to rev-vdW-DF2, so their agreement shows little, and RPBE has no dispersion, so it binds large fragments too weakly. A star marks what is adsorbed. Each fragment is alone in its cell on a clean face, where a film that grows is crowded and rough. Energies are electronic, with no zero-point energy unless they say so. The slab is Co36Si72, with its lowest 54 atoms held, in a cell of 1.12 nm² by 27.5 Å, with a dipole correction. Its k-mesh is 2×2 shifted for structures and 3×3 shifted for energies, which are extrapolated from a Gaussian smearing of 0.2 eV. Each energy had a search for lower electronic states. rev-vdW-DF2's also tested for a magnet, and the other methods have spin only where it found one. Free molecules and solids were relaxed in rev-vdW-DF2 too, in cells and meshes of their own, and each method has one cutoff for them and the slab. Atoms count as bonded within 1.22 times the sum of their covalent radii plus 0.1 Å, and hollows of different stacking aren't told apart. Wavenumbers are with the slab held still, so by the reduced mass the stretch of a bond to one of its atoms is too low, by up to about half where that atom is much the lighter.", "search": "The learned potential PET-MAD relaxed 112 starts, which were made by docking it at random sites. It then tried 96 changes to the lowest. Another learned potential relaxed 144 more starts. DFT relaxed 5 of the proposed structures.", "known_errors": ["Against 9 binding energies of H, O and small molecules on Ru, Rh and Ir, derived from measurements, the mean absolute error was 0.33 eV (29% of the mean size) in rev-vdW-DF2, 0.49 (43%) in r²SCAN+rVV10, 0.33 (29%) in optB88-vdW and 0.29 (25%) in RPBE. In rev-vdW-DF2, all of them were too strong. RPBE's error is mostly that of NH₃ and two alkanes, which it binds too weakly or not at all. In rev-vdW-DF2, 7 differences between them of over 0.2 eV (0.61 on average) were 25% off, and 100% had the right sign. So rev-vdW-DF2 missed our pass mark (0.2 eV and 25%, with differences under 50% off and 85% right in sign). Trends between faces are barely tested. No measured case had a halogen, a precursor or a large ligand, or was on Mo or a compound.", "A random 75 early fragments were searched again, about three times as hard and from another seed. In rev-vdW-DF2 that found a state over 0.1 eV lower (3% of a mean formation energy) in 6 of them, by at most 0.8 eV. The larger ones among them had had about 50 to 65 starts on PET-MAD, where later ones have 112."], "first_starts_that_became_something_else_on_PET-MAD": {"cyclo[C(CHCH3)CHCHCHCH]*": 6, "cyclo[C(CHCHCH)CH(CH3)CH]*": 5, "cyclo[C(CHCH3)CH(CHCH)CH]*": 4, "CH3CHC(CH)CCHCH* + H*": 2, "others": 3}, "formation_energy_eV": {"reaction": "7 CH4(g) → CH3CHC(CH)CHCHCH* + 10 H2(g)", "rev-vdW-DF2": 6.75, "r²SCAN+rVV10": 7.4, "optB88-vdW": 6.8, "RPBE": 9.14, "range": "2.39 eV, 32% of their mean size (0.65 eV without RPBE)", "signs": "agree"}, "in_rev-vdW-DF2": {"bonded": "C to 1 Co and 1 Si (×2); C to 1 Co; C to 1 Si", "bonds_to_the_slab_Å": {"C1–Si(s)": [1.85], "C1–Co(s)": [2.07], "C3–Co(s)": [2.18], "C8–Si(s)": [1.84], "C8–Co(s)": [2.1], "C10–Si(s)": [1.99]}, "own_bonds_Å": {"C1–C3": 1.42, "C3–C5": 1.48, "C5–C7": 1.37, "C7–C8": 1.48, "C7–C10": 1.49, "C10–C12": 1.52}, "bader_charge_e": -2.24, "bader_charges_e": {"C1": -0.83, "C3": -0.14, "C5": -0.07, "C7": -0.01, "C8": -0.87, "C10": -0.51, "C12": 0.03}, "work_function_eV": {"clean": 5.15, "with_it": 4.59}, "d_band_centre_of_the_bonded_atoms_when_clean_eV": -1.26, "largest_move_of_a_slab_atom_Å": 0.22, "poses_and_their_eV_above_it_on_the_structures_mesh": [["C to 1 Co and 1 Si (×2); C to 1 Co; C to 1 Si", 0.0], ["C to 1 Co and 1 Si (×2); C to 1 Co; C to 1 Si", 0.03], ["C to 1 Co and 1 Si (×3); C to 1 Si", 0.06], ["C to 1 Co and 1 Si (×3); C to 1 Si", 0.08], ["C to 1 Co and 1 Si (×2); C to 1 Si", 0.19]], "structure_Å": "C1 0.00 0.00 1.33; H2 -1.06 -0.07 1.63; C3 0.88 -1.05 1.68; H4 1.92 -0.77 1.89; C5 0.40 -2.35 2.20; H6 -0.59 -2.37 2.68; C7 1.11 -3.50 1.98; C8 2.39 -3.38 1.25; H9 3.29 -3.65 1.81; C10 0.56 -4.88 2.12; H11 1.37 -5.57 2.42; C12 -0.69 -5.08 2.96; H13 -1.52 -4.46 2.60; H14 -0.50 -4.82 4.01; H15 -1.02 -6.13 2.92; Co(s) 0.44 -0.97 -0.46; Si(s) 0.39 1.39 0.16; Co(s) 2.33 -4.27 -0.66; Si(s) 2.45 -2.03 0.00; Si(s) 0.38 -5.30 0.18"}, "run_times": ["a search for a fragment's poses with the learned potential PET-MAD (123 atoms): 934 s on 16 vCPUs (Intel Xeon).", "relaxations with a learned potential, and not DFT (123 atoms): 36 s on one shared H100.", "rev-vdW-DF2 relaxation of a slab, 6 runs (108 to 123 atoms): 32 to 591 s each on 16 vCPUs (AMD EPYC, Intel Xeon).", "rev-vdW-DF2 single point on a slab, with a search for lower electronic states, 3 runs (108 to 123 atoms): 19 to 1,108 s each on 16 vCPUs (AMD EPYC, Intel Xeon).", "r²SCAN+rVV10 single point on a slab, with a search for lower electronic states, 2 runs (108 to 123 atoms): 115 to 299 s each on 16 vCPUs (AMD EPYC, Intel Xeon).", "optB88-vdW single point on a slab, with a search for lower electronic states, 2 runs (108 to 123 atoms): 45 to 61 s each on 16 vCPUs (AMD EPYC).", "RPBE single point on a slab, with a search for lower electronic states, 2 runs (108 to 123 atoms): 34 to 46 s each on 16 vCPUs (AMD EPYC).", "rev-vdW-DF2 force constants of an adsorbate by finite differences in the DFT code, 3 runs (123 atoms): 611 to 1,418 s each on 16 vCPUs (AMD EPYC, Intel Xeon)."]}